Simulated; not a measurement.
{"formula": "Fe(BF4)2", "space_group": "C2/m", "property": "refractive index and optical absorption", "method": {"name": "r²SCAN+U+rVV10 by independent particles, moved to HSE06's gap, without excitons, local fields, phonons or spin–orbit coupling", "program": "dft", "known_error": "We have no test on magnets, and in our tests on 54 other crystals with direct gaps over 1.2 eV, it missed the refractive index measured below the gap by 3% on average."}, "notes": ["In a magnet one shift for all transitions is crude, and those within an ion's own shell, which colour many such crystals, are missing. Local fields would lower the index and the absorption most for light polarised perpendicular to its chains.", "The onsets share the error of HSE06's gap. In our tests on 44 magnetic insulators of 3d metals, HSE06 missed the measured gap, mostly an edge of absorption, by 0.7 eV on average, and was usually too wide.", "The remaining notes are on the crystal's structure and ground state.", "In our tests on five chlorides and bromides, the gap in r²SCAN with a U was up to 1.5 eV too narrow. We have tested no fluoride, whose gap may be several eV too narrow.", "r²SCAN+U+rVV10 can choose the wrong magnetic order, or give one to a crystal that really has none."], "caution": "Some of these results are doubtful; see the notes after them.", "values": {"refractive_index_at_long_wavelengths": 1.4, "electronic_permittivity": 1.97, "refractive_index_at_589_nm": 1.41, "refractive_index_at_589_nm_by_polarisation": {"along b": 1.39, "at 49° from c": 1.41, "at 36° from a": 1.42}, "birefringence_at_long_wavelengths": 0.025, "birefringence_at_589_nm": 0.026, "abbe_number": 110, "onset_of_direct_absorption_at_1_per_μm_eV": 7.36, "onset_above_band_gap_eV": 2.97, "onset_of_direct_absorption_at_10_per_μm_eV": 9.47, "direct_absorption_at_589_nm_per_μm": 0, "efficiency_of_an_ideal_solar_cell_0.5_μm_thick_by_direct_absorption_percent": 0.0}, "structure": {"cell": {"a": 9.379, "b": 5.655, "c": 4.838, "beta": 103.61}, "sites": [["Fe", "2a", 0, 0, 0], ["B", "4i", 0.1982, 0, 0.6709], ["F", "4i", 0.1578, 0, 0.3658], ["F", "4i", 0.3454, 0, 0.7611], ["F", "8j", 0.1295, 0.1966, 0.7686]], "relaxed_in": "r²SCAN+U+rVV10 (U = 2.5 eV on Fe)", "starting_structure": "a calculated one from the Alexandria database"}, "ground_state": {"method": "r²SCAN+U+rVV10", "program": "dft", "energy_above_hull_meV_per_atom": 27, "magnetic_order": "antiferromagnetic", "kind_of_order_is_decided_in_this_method": false}, "notes_on_the_results": {"notes": ["Every transition is moved up by 0.83 eV, which makes the least direct gap 4.40 eV, as in HSE06. That is also its band gap, to within 0.02 eV.", "The transition across r²SCAN+U+rVV10's least direct gap is forbidden or nearly so: its Kane energy 2|p|²/m is under 0.01 eV. No transition at that point up to 3.0 eV higher has a mean Kane energy of 1 eV.", "Direct absorption that is under 1 per μm, but can still matter in a thick piece, begins at the least direct gap of 4.40 eV.", "Some polarisation reaches 1 per μm at 6.87 eV, but from 6.95 to 7.34 eV none does, and only at 7.38 eV do they all. The first polarisation lies nearly perpendicular to the ab plane and the last at 32° from a, 67° apart. In between, the strongest absorption falls back to 0.09 per μm, at 7.01 eV.", "Up to 11 eV, the mean ε₂, smoothed, has peaks of 0.66 at 9.9 eV and 0.71 at 10.5 eV.", "A weaker band lies below the main absorption, and the onset at 1 per μm may be either's.", "The remaining notes are on the crystal's structure and ground state.", "The magnetic order is undecided, since the lowest states are too close to rank with confidence.", "The gap depends on the order: in r²SCAN+U+rVV10 and on the same k-points, another state, with a net moment of 4.0 μB per formula unit, has a gap that is 0.06 eV narrower."]}, "run_times": {"this_property": ["HSE06 single point with band energies (22 atoms, 24 k-points, bands at 5 k-points, spin-polarised): 59 s on 16 vCPUs (AMD EPYC).", "r²SCAN+U+rVV10 single point with independent-particle optics, 2 runs (22 atoms, 192 k-points, spin-polarised): 57 s (1 k-point for the optics, 46 empty bands) and 14 min (68 empty bands) on 16 vCPUs (AMD EPYC).", "Together these used 4.4 vCPU-hours."]}}